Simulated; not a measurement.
{"formula": "AgAlS2", "space_group": "Pna2_1", "property": "large polarons", "method": {"name": "r²SCAN, by Fröhlich's model and Feynman's solution of it, from the band masses, the Born charges and the vibrations at Γ", "program": "dft", "known_error": "In our tests on six simple semiconductors and halides, the electrons' coupling lay within 20% of the value that follows from measurements in five (listed by Devreese, arXiv:cond-mat/0004497) and was half of it in CuCl (whose measured phonon we took from memory), and holes, edges of d or f bands and compounds of Pb, Bi or Po weren't tested."}, "notes": ["Masses are in electron masses, at the polar phonons' energy from each band edge, and α is the Fröhlich coupling. The model leaves out short-range forces, which can trap a carrier whatever its α.", "Here k is in the reciprocal vectors of the cell that is given.", "The remaining notes are on the crystal's structure and ground state.", "r²SCAN puts Cu's and Ag's filled d levels too high, so such a compound's gap is typically 0.6 to 1.1 eV too narrow, and can close."], "caution": "Some of these results are doubtful; see the notes after them.", "values": {"electron_frohlich_coupling": 0.552, "electron_polaron_binding_meV": 24, "electron_polaron_mass_m_e": 0.27, "hole_frohlich_coupling": null, "hole_polaron_binding_meV": null, "hole_polaron_mass_m_e": null, "mean_longitudinal_polar_phonon_meV": 43}, "structure": {"cell": {"a": 6.596, "b": 8.007, "c": 6.456}, "sites": [["Ag", "4a", 0.0853, 0.1262, 0], ["Al", "4a", 0.0702, 0.6255, 0.008], ["S", "4a", 0.0564, 0.6054, 0.6584], ["S", "4a", 0.1012, 0.1437, 0.6075]], "relaxed_in": "r²SCAN", "starting_structure": "a guess, made by putting other elements into another crystal's structure, and relaxing or resizing it with learned potentials"}, "ground_state": {"method": "r²SCAN", "program": "dft", "energy_above_hull_meV_per_atom": 0, "magnetic_order": "none"}, "notes_on_the_results": {"notes": ["ε∞ is 5.22 and ε₀ is 7.60, and 1/ε∞ − 1/ε₀, as a mean over directions, is 0.0599. The longitudinal polar modes that screen most lie between 14 and 61 meV. One mean stands for them only roughly.", "Electrons, at Γ: the conductivity mass is 0.24, and α uses ⟨√m⟩² = 0.25. Summed over the polar modes, α is 0.55, and with a mean phonon of 43 meV the length √(ħ/2mω) is 19.0 Å. The polaron is bound by 23.8 meV, and its mass is 0.27.", "Holes, at Γ: the conductivity mass is 1.4, and α uses ⟨√m⟩² = 2.1. Summed over the polar modes, α is 1.58, and with a mean phonon of 43 meV the length √(ħ/2mω) is 6.6 Å. The polaron is bound by 69.0 meV, and its mass is 2.2. With the band's anisotropy, the coupling is taken to add to the polaron's mass as α = 2.44 would in a round band. By direction and band, the masses run from about 0.44 to 4.9 or more, so one mass stands for them only roughly. None of these numbers for the holes counts as a value, since in r²SCAN another valley at a point near k = (0.44, 0, 0), or a flat stretch of the band, lies within 0.05 eV of their edge, and the model leaves that out."]}, "run_times": {"this_property": ["r²SCAN DFPT Γ-point phonons, permittivity and Born charges with their ground state (16 atoms, 48 k-points, further k-points of its own for the field's response): 67 s on 16 vCPUs (AMD EPYC).", "r²SCAN single point with band energies, 3 runs (16 atoms, 36 k-points): from 11 s (bands at 49 k-points) to 17 s (bands at 56 k-points) on 16 vCPUs (AMD EPYC), summing to 41 s.", "r²SCAN single point with band energies (16 atoms, 36 k-points, bands at 14 k-points): 16 s on 4 vCPUs (AMD EPYC).", "Together these used 30 vCPU-minutes."]}}